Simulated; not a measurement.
{"formula": "Mg3ZnTe4", "space_group": "P-43m", "property": "Seebeck coefficient against doping and temperature", "of": {"carriers": "electrons"}, "method": {"name": "Boltzmann equation at a constant relaxation time, on HSE06's bands with spin–orbit coupling, as our own script fitted them to its levels and r²SCAN's", "program": "The DFT code and BoltzTraP2 26.3.1"}, "notes": ["BoltzTraP2 interpolated the bands from 72 k-points that symmetry leaves distinct, and misses further points near the edges by about 1 meV.", "Each mass is that of one parabolic band with as many electrons and the same conductivity or Seebeck coefficient.", "While one sign of carrier conducts, the coefficient depends on how the relaxation time changes with energy, and not on its length. The second set of values has scattering in proportion to the density of states, which in doped crystals missed measurements by more, nearly always falling short, and sometimes had the wrong sign.", "Doping only moves the Fermi level in the static crystal's bands, which is crude at 10²¹ per cm³. Phonon drag and polarons are left out, and whether the crystal can be so doped or so heated isn't calculated.", "The remaining notes are on the crystal's structure and ground state.", "The gap in r²SCAN+rVV10 is typically 20 to 30% too narrow, by our tests.", "With spin–orbit coupling a gap in r²SCAN+rVV10 is usually too narrow, so it needn't be nearer the real one than the gap without."], "caution": "Some of these results are doubtful; see the notes after them.", "values": {"net_doping_per_cm3": [1e+18, 1e+19, 1e+20, 1e+21], "seebeck_coefficient_microvolt_per_K": {"300 K": [-314, -153, -49, null], "600 K": [-431, -243, -95, null], "900 K": [-497, -304, -138, null]}, "seebeck_coefficient_with_scattering_by_density_of_states_microvolt_per_K": {"300 K": [-227, -78, -20, null], "600 K": [-339, -161, -43, null], "900 K": [-408, -218, -68, null]}, "conductivity_over_relaxation_time_1e18_per_ohm_m_s": {"300 K": [0.14, 1.3, 10, null], "600 K": [0.12, 1.2, 9.8, null], "900 K": [0.11, 1.1, 9.1, null]}, "fermi_level_above_the_conduction_band_bottom_eV": {"300 K": [-0.02, 0.06, 0.24, null], "600 K": [-0.11, 0.02, 0.22, null], "900 K": [-0.23, -0.05, 0.19, null]}, "conductivity_mass_in_electron_masses": {"300 K": [0.2, 0.22, 0.27, null], "600 K": [0.23, 0.24, 0.29, null], "900 K": [0.26, 0.27, 0.31, null]}, "seebeck_mass_in_electron_masses": {"300 K": [0.25, 0.29, 0.36, null], "600 K": [0.31, 0.32, 0.37, null], "900 K": [0.34, 0.35, 0.39, null]}, "highest_power_factor_over_relaxation_time_1e10_W_per_m_K2_s": {"300 K": 3.3, "600 K": 9.4, "900 K": 22}, "doping_at_that_power_factor_per_cm3": {"300 K": 2e+19, "600 K": 5e+19, "900 K": 6e+20}, "seebeck_coefficient_at_that_power_factor_microvolt_per_K": {"300 K": -108, "600 K": -130, "900 K": -80}, "with_a_coefficient_of_at_least_100_microvolt_per_K": {"highest_power_factor_over_relaxation_time_1e10_W_per_m_K2_s": {"900 K": 17}, "doping_at_that_power_factor_per_cm3": {"900 K": 2e+20}, "seebeck_coefficient_at_that_power_factor_microvolt_per_K": {"900 K": -101}}, "gap_of_these_bands_eV": 2.53}, "structure": {"cell": {"a": 6.352}, "sites": [["Mg", "3c", 0, 0.5, 0.5], ["Zn", "1a", 0, 0, 0], ["Te", "4e", 0.2421, 0.2421, 0.2421]], "relaxed_in": "r²SCAN+rVV10", "starting_structure": "a calculated one from the Alexandria database"}, "ground_state": {"method": "r²SCAN+rVV10", "program": "dft", "energy_above_hull_meV_per_atom": 15, "magnetic_order": "none"}, "notes_on_the_results": {"notes": ["The bands are r²SCAN's, corrected by a fit to HSE06's own levels at 34 k-points. Near the edges the fit misses a point that is left out of it by about 2 meV, on average.", "The bands have a gap of 2.53 eV, against a gap of 2.18 eV in r²SCAN with spin–orbit coupling.", "Within 0.3 eV of their bottom, the conduction bands have minima at Γ (one valley) and at R (one valley, 0.06 eV higher). Valleys with a barrier of under 15 meV between them count as one.", "A null Seebeck coefficient at one doping is where the Fermi level would lie over 0.5 eV beyond the gap, which wasn't calculated.", "The highest power factor is sought among the dopings of 10¹⁷ to 10²¹ per cm³ that give the coefficient the carriers' own sign, and leave the Fermi level within 0.5 eV of the gap. At 900 K it is still rising at one of those limits. At 900 K its coefficient is under 100 μV/K in size, so the carriers' own conduction of heat would leave a poor thermoelectric."], "on_the_method": {"known_error": "In our only tests with gaps over 1 eV in r²SCAN, on three oxides and TiCoSb, whose gaps reach 2.2 eV, it fell short of all 14 measured coefficients, typically by a third."}}, "run_times": {"this_property": ["r²SCAN single point, 2 runs (8 atoms): 8 s (32 k-points) and 9 s (256 k-points) on 4 vCPUs.", "r²SCAN single point with band energies, 2 runs (8 atoms, 32 k-points): 8 s (bands at 19 k-points) and 8 s (bands at 4 k-points) on 4 vCPUs.", "r²SCAN+SOC single point with band energies, 3 runs (8 atoms, 32 k-points): from 12 s (bands at 19 k-points) to 48 s (bands at 59 k-points) on 16 vCPUs (AMD EPYC), summing to 72 s.", "r²SCAN+SOC single point with band energies (8 atoms, 32 k-points, bands at 4 k-points): 17 s on 4 vCPUs (AMD EPYC).", "Gaussian-process model of a hybrid's correction to the bands, 3 runs: 1 to 2 s each on 4 vCPUs (AMD EPYC), summing to 5 s.", "HSE06+SOC single point with band energies, 2 runs (8 atoms, 3×3×3 k-mesh, light settings): 3.4 min (bands at 12 k-points) and 4.2 min (bands at 18 k-points) on 16 vCPUs (AMD EPYC).", "BoltzTraP2, band interpolation and Boltzmann transport (8 atoms, 26 bands, 72 irreducible k-points): 7 s on 4 vCPUs (AMD EPYC).", "BoltzTraP2, band interpolation and search for valleys (8 atoms, 26 bands, 72 irreducible k-points): 3 s on 4 vCPUs (AMD EPYC).", "Together these used 2.4 vCPU-hours."]}}